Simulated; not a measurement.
{"material": "amorphous Hf₄₈Al₂₅La₁₆Ti₁₁ oxide", "nominal_atomic_percent": {"Al": 8.94, "Hf": 17.17, "La": 5.72, "O": 64.22, "Ti": 3.94}, "how_its_cells_were_made": "The learned potential PET-MAD-S 1.6 cooled 6 melts of about 99 atoms (starting temperature 4100 to 4500 K) at 90 to 99 K/ps, with its pressure corrected to DFT's, to 45% of their starting temperature, and then to 300 K in a few ps. VASP, in r²SCAN+rVV10 without spin, then relaxed each glass's atoms and volume at 0 K. Springs kept the hot anions from pairing. So fast a quench leaves more disorder than a real glass has, and the composition may really crystallise or unmix.", "cell": "Number 5 of 6. One cell's values scatter about the glass's.", "atoms_in_the_cell": {"Al": 9, "Hf": 17, "La": 5, "O": 63, "Ti": 4}, "structure": {"method": "A learned potential's quench, last relaxed in r²SCAN+rVV10 by our DFT code.", "cubic_cell_side_angstrom": 10.799, "positions_angstrom": {"Al": [[9.74, 1.67, 6.15], [5.64, 5.65, 8.18], [5.77, 8.07, 6.74], [6.97, 0.1, 0.03], [0.21, 2.01, 3.3], [4.01, 0.35, 0.55], [0.61, 4.18, 5.23], [9.3, 5.9, 9.15], [0.07, 9.83, 4.44]], "Hf": [[1.33, 1.91, 9.16], [6.2, 4.18, 0.4], [10.25, 4.13, 0.63], [5.47, 6.66, 3.34], [2.99, 2.78, 1.59], [7.97, 7.33, 1.04], [6.19, 1.31, 3.09], [8.47, 5.65, 6.39], [8.41, 2.65, 9.08], [0.22, 10.13, 7.2], [10.34, 7.1, 3.1], [0.71, 6.92, 6.84], [4.56, 2.59, 8.81], [2.24, 8.46, 1.75], [7.51, 8.97, 4.45], [3.41, 5.34, 6.41], [2.49, 5.73, 3.39]], "La": [[8.29, 4.09, 3.35], [2.41, 5.36, 10.13], [9.73, 10.46, 1.18], [5.06, 8.15, 10.37], [2.99, 1.43, 5.48]], "O": [[4.34, 5.47, 4.53], [10.51, 5.15, 6.34], [9.53, 7.01, 7.74], [1.12, 8.39, 8.2], [6.96, 6.54, 7.45], [10.73, 0.33, 3.13], [2.1, 5.85, 7.86], [2.7, 7.63, 10.6], [3.75, 7.35, 2.73], [4.38, 3.31, 10.79], [7.63, 8.74, 6.47], [1.46, 10.61, 5.51], [10.37, 2.67, 9.87], [10.74, 5.57, 10.05], [7.27, 9.14, 0.19], [6.45, 5.86, 1.62], [2.26, 3.77, 5.68], [5.31, 5.75, 9.9], [2.08, 6.52, 5.34], [9.32, 5.71, 1.83], [0.55, 5.09, 3.72], [8.68, 4.57, 8.2], [3.64, 9.59, 9.14], [8.83, 6.32, 4.48], [4.55, 6.84, 7.35], [7.71, 1.98, 4.45], [5.19, 2.18, 4.84], [7.36, 0.53, 1.69], [9.34, 9.64, 8.39], [1.08, 10.72, 9.02], [2.62, 3.35, 8.78], [2.61, 1.3, 0.03], [0.08, 8.51, 5.84], [1.1, 9.56, 0.51], [3.91, 9.54, 1.18], [9.7, 10.79, 5.7], [3.52, 4.61, 2.12], [6.18, 8.98, 8.45], [4.73, 9.62, 6.47], [10.43, 2.72, 4.87], [5.8, 1.38, 7.43], [6.36, 10.46, 4.17], [6.95, 8.03, 2.7], [1.93, 2.29, 3.25], [6.47, 3.16, 9.38], [8.28, 4.0, 0.04], [5.98, 7.6, 5.0], [1.34, 6.61, 1.91], [4.87, 4.19, 7.49], [0.28, 1.59, 7.35], [9.38, 8.93, 3.73], [8.29, 0.88, 10.02], [8.11, 6.98, 9.85], [1.04, 8.65, 3.35], [7.24, 4.23, 5.64], [9.96, 2.82, 2.17], [8.34, 2.14, 7.08], [5.36, 0.49, 10.18], [1.42, 3.64, 0.64], [4.39, 1.28, 2.05], [6.48, 3.21, 2.16], [9.71, 8.13, 1.4], [3.4, 1.09, 7.92]], "Ti": [[4.88, 10.55, 7.93], [6.69, 2.44, 5.91], [1.93, 9.16, 9.63], [8.12, 8.43, 8.24]]}}, "density": {"method": "The volume that VASP's r²SCAN+rVV10 gave after the learned potential's quench.", "known_error": "It was 4% from the measured density (root mean square) in 45 oxide glasses and dense films.", "g_per_cm3": 6.82}, "thermal_conductivity": {"method": "Calculated by the harmonic theory of Allen and Feldman, in r²SCAN+rVV10 without spin, by our plane-wave PAW DFT code. That relaxed the cell's atoms again at its volume, to 0.003 eV/Å, and found its force constants by perturbation theory, at 500 eV and Γ. They were interpolated to 4×4×4 wavevectors, with the long-ranged forces of the Born charges. A mode's diffusivity sums its couplings to the others by the heat flux, and we gave that sum's delta function a Gaussian's standard deviation of 1.2 meV, which is four spacings of the lower half of the modes. The modes have Bose–Einstein statistics, and the structure is frozen at every temperature. Anharmonicity, the long free paths of sound waves, any electrons' heat and a film's interfaces are left out.", "known_error": "It usually reads low, and it failed its check on films. For about 55 bulk oxide glasses at room temperature, it gave a median 0.8 of the measured value, and 0.65 to 1.1 for eight in ten. About a quarter of those were measured as diffusivities, which we multiplied by our own heat capacities. For 19 oxide and nitride films the median was 0.8 too, but that range was 0.5 to 1.6, and it predicted the changes between one laboratory's films no better than assuming none. In–Zn and In–Ga–Zn oxides read 0.45 to 0.75, and no oxide of Hf or Zr could be checked. Other temperatures are nearly unchecked, and the cold values can be much lower still, as Si₃N₄'s was at 100 K.", "at_300_k_w_per_m_k": 0.797, "along_x_y_and_z_at_300_k_w_per_m_k": [0.789, 0.806, 0.795], "by_temperature_w_per_m_k": {"100 K": 0.379, "150 K": 0.53, "200 K": 0.647, "250 K": 0.733, "300 K": 0.797, "400 K": 0.877, "500 K": 0.924, "600 K": 0.951}}, "dielectric_response": {"method": "Perturbation theory in r²SCAN+rVV10 by our DFT code, on a shifted 2×2×2 mesh, with the ions' part from the harmonic modes at Γ. One soft mode can dominate that part in a cell.", "known_error": "These weren't themselves checked against measurements. In 356 oxide cells both constants were a median 2% above those of a method in VASP, whose static constant erred by about 25% against measured oxides. That one was 1.6 to 1.8 times too high for five of nine films with much La or Zr, and only 0.4 to 0.6 of the four highest measured constants, those of Nb₂O₅, SrTa₂O₆, LaLuO₃ and a bismuth borate.", "electronic_dielectric_constant": 4.0, "static_dielectric_constant": 17.8, "mean_born_charges_e": {"Al": 2.9, "Hf": 4.93, "La": 4.23, "O": -2.38, "Ti": 4.66}}, "run_times": ["r²SCAN+rVV10 relaxation, perturbation theory with a field and Allen–Feldman sums in our DFT code (98 atoms): 634 s on 16 vCPUs (AMD EPYC)."]}